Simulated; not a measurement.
{"formula": "Ag3PuF8", "space_group": "C2/m", "property": "band gap", "method": {"name": "HSE06, without phonons or spin–orbit coupling", "program": "dft", "known_error": "In our tests HSE06 left no gap in two magnets that are measured to have one of about 1 eV or more."}, "notes": ["The calculation keeps the crystal's symmetry, so it could miss a gap that needs orbitals or charges to order, or atoms to pair.", "The remaining notes are on the crystal's structure and ground state.", "A partly filled 5f shell has several states in r²SCAN, and a calculation can end in one that is up to 0.1 eV per atom above the lowest, with another gap and another ranking of the magnetic orders. An order of the 5f electrons can distort a crystal far more here than it really does: in our tests it strained a cubic one by 3.5%.", "Without a U, r²SCAN can turn an insulating oxide or halide with moments into a metal.", "r²SCAN can give a metal moments that are too large, or that the real one lacks, and can choose the wrong order."], "caution": "The crystal's structure or ground state is in some doubt; see the notes after the results.", "structure": {"cell": {"a": 7.93, "b": 7.852, "c": 6.624, "beta": 122.69}, "sites": [["Ag", "2a", 0, 0, 0], ["Ag", "4h", 0, 0.251, 0.5], ["Pu", "2b", 0, 0.5, 0], ["F", "4i", 0.1707, 0, 0.7429], ["F", "4i", 0.3753, 0, 0.2343], ["F", "8j", 0.0919, 0.2556, 0.2311]], "relaxed_in": "r²SCAN", "starting_structure": "a guess, made by putting other elements into another crystal's structure, and relaxing or resizing it with learned potentials"}, "values": {"band_gap_eV": 0.0}, "ground_state": {"method": "r²SCAN", "program": "dft", "energy_above_hull_meV_per_atom": 21, "band_gap_eV": 0.0, "band_gap_with_spin_orbit_eV": 0.0, "magnetic_order": "antiferromagnetic", "kind_of_order_is_decided_in_this_method": false}, "notes_on_the_results": {"notes": ["The bands touch, cross or nearly do, so any gap is under 0.05 eV.", "The band edges aren't followed once the gap has closed, so how far the bands overlap or have crossed is unknown.", "The remaining notes are on the crystal's structure and ground state.", "The crystal's relaxation began in space group I4/mmm with 12 atoms in the primitive cell, and didn't keep that symmetry.", "The ground state's moments on plutonium are the spins alone, without the orbital moments that spin–orbit coupling brings. The real moments on plutonium, and their order, may be quite different, or they may vanish.", "The magnetic order is undecided, since the states that were compared may fill their orbitals differently.", "Against the structure on which the magnetic orders were first compared, the lowest one's relaxation strains the crystal by up to 5.3% and shifts atoms by up to 0.29 Å.", "The ground state's Fermi level lies about 0.2 eV below a gap of about 1.0 eV, with 2 holes between them for every 24 atoms. r²SCAN puts the filled 5f levels of plutonium too high and the empty ones too low, which can close a gap."]}, "run_times": {"this_property": ["HSE06 single point with band energies (24 atoms, 48 k-points, bands at 11 k-points, spin-polarised): 70 min on 16 vCPUs (Intel Xeon).", "HSE06 single point with band energies (24 atoms, 48 k-points, bands at 11 k-points, spin-polarised): 20 min on 32 vCPUs (Intel Xeon).", "PBEsol+U single point, 3 runs (24 atoms, 8 k-points, spin-polarised): 21 to 39 s each on 4 vCPUs (Intel Xeon), summing to 95 s.", "PBEsol+U search for the lowest filling of the orbitals (24 atoms, 8 k-points, spin-polarised, light settings): 4.1 min on 4 vCPUs (Intel Xeon).", "Together these used 30 vCPU-hours."]}}